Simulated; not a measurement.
{"material": "amorphous BNbO₄ on GaN", "family": "amorphous insulators on GaN and silicon carbide", "design": {"channel": "GaN", "host": "B", "guest": "Nb", "share": 0.5, "nitrogen": 0}, "what": "one periodic stack of amorphous BNbO₄ and GaN(0001), with two interfaces", "formula": "Ga120Nb19B19H18N120O85", "method": "Quenched from the melt with the learned potential PET-MAD, and partly relaxed in r²SCAN with the channel's inner planes held. The barriers use this stack's line-up, HSE06 edges for the channel, and dielectric-dependent PBE0 edges for the vibrating glass. The channel is two mirrored halves, whose backs are capped with hydrogen and face each other across a gap.", "check_against_measurements": {"summary": "Barriers for holes were compared with 18 photoemission values from three groups, mostly of simple oxides on GaN. A change of insulator within one group's values was 0.63 eV off, against 1.03 eV for predicting no change, but among the metal oxides alone it was hardly better than predicting no change. Barriers for electrons failed the same check (1.6 eV off, no better than no change), and oxynitrides, the interface's own dipole and the other properties are unchecked.", "properties": {"barrier for holes": {"bar": "missed, with an error in a change of 0.63 eV, where 0.5 was allowed and predicting no change gives 1.03", "least_change_taken_as_resolved": "0.65 eV"}}, "failed": {"barrier for electrons": "an error in a change of 1.63 eV, against a bar of 0.50 and 1.60 for predicting no change"}}, "known_limit": "Against 12 measured cases on GaN and SiC, ten of this method's conduction edges were within about 0.8 eV, as often high as low. MgO's was about 3 eV too low, and that of an oxide of Al and Ti 1.5 eV too high. So a change in the barrier for electrons between insulators was no better than predicting none.", "caveats": ["By our own rule, a cell is partly crystallised if its cations' strongest Bragg peak is over half a perfect crystal's. Glassy ones have 0.15 to 0.4 of it, and some lie between.", "The hybrid's gaps of these glasses can miss those of real films by about 2 eV either way. Silica's is 9.9 eV against a measured 8.9 (Afanas'ev and Stesmans, 2000), and MgO's barriers on GaN are 2.3 eV for holes and 0.1 for electrons, against a measured 1.2 and 2.8 (Supardan and colleagues, 2019)."], "quench_ps": 13.8, "partly_crystallised": false, "strongest_bragg_peak_of_the_cations": 0.171, "barriers_ev": {"electrons": 1.179, "holes": 1.681}, "r2scan_gap_at_one_k_point_ev": 2.345, "largest_force_left_ev_angstrom": 0.196, "structure_from_learned_potential": {"lattice_angstrom": [[9.567, 5.524, 0.0], [-9.567, 5.524, 0.0], [0.0, 0.0, 47.043]], "sites_fractional": [["Ga", 0.9958, 0.498, 0.5962], ["Ga", 0.166, 0.8282, 0.5948], ["Ga", 0.0035, 0.9991, 0.5952], ["Ga", 0.1656, 0.3343, 0.5933], ["Ga", 0.3288, 0.6691, 0.597], ["Ga", 0.3292, 0.1625, 0.5955], ["Ga", 0.4868, 0.4928, 0.5986], ["Ga", 0.6694, 0.8356, 0.597], ["Ga", 0.5021, 0.0027, 0.5959], ["Ga", 0.6644, 0.3265, 0.5948], ["Ga", 0.8245, 0.659, 0.5957], ["Ga", 0.8404, 0.1657, 0.5946], ["N", 0.1609, 0.6602, 0.5815], ["N", 0.3333, 0.9979, 0.5819], ["N", 0.1654, 0.1675, 0.5814], ["N", 0.3302, 0.5036, 0.5824], ["N", 0.5013, 0.8339, 0.5838], ["N", 0.4977, 0.3315, 0.5838], ["N", 0.657, 0.6613, 0.5844], ["N", 0.8362, 0.9973, 0.5817], ["N", 0.6726, 0.1648, 0.5817], ["N", 0.8289, 0.4958, 0.5819], ["N", 0.9952, 0.8269, 0.5833], ["N", 0.0002, 0.3355, 0.5818], ["Ga", 0.166, 0.6653, 0.5409], ["Ga", 0.3337, 0.9998, 0.5409], ["Ga", 0.1664, 0.1665, 0.5405], ["Ga", 0.3337, 0.5015, 0.5412], ["Ga", 0.5003, 0.8334, 0.5419], ["Ga", 0.4997, 0.3337, 0.5417], ["Ga", 0.6647, 0.6657, 0.5421], ["Ga", 0.8336, 0.9994, 0.5408], ["Ga", 0.6675, 0.1663, 0.5408], ["Ga", 0.8332, 0.4995, 0.5409], ["Ga", 0.9994, 0.8322, 0.5414], ["Ga", 0.9998, 0.3341, 0.5406], ["N", 0.0, 0.5, 0.5276], ["N", 0.1667, 0.8333, 0.5276], ["N", 0.0, 0.0, 0.5276], ["N", 0.1667, 0.3333, 0.5276], ["N", 0.3333, 0.6667, 0.5276], ["N", 0.3333, 0.1667, 0.5276], ["N", 0.5, 0.5, 0.5276], ["N", 0.6667, 0.8333, 0.5276], ["N", 0.5, 0.0, 0.5276], ["N", 0.6667, 0.3333, 0.5276], ["N", 0.8333, 0.6667, 0.5276], ["N", 0.8333, 0.1667, 0.5276], ["Ga", 0.0, 0.5, 0.486], ["Ga", 0.1667, 0.8333, 0.486], ["Ga", 0.0, 0.0, 0.486], ["Ga", 0.1667, 0.3333, 0.486], ["Ga", 0.3333, 0.6667, 0.486], ["Ga", 0.3333, 0.1667, 0.486], ["Ga", 0.5, 0.5, 0.486], ["Ga", 0.6667, 0.8333, 0.486], ["Ga", 0.5, 0.0, 0.486], ["Ga", 0.6667, 0.3333, 0.486], ["Ga", 0.8333, 0.6667, 0.486], ["Ga", 0.8333, 0.1667, 0.486], ["N", 0.1667, 0.6667, 0.4724], ["N", 0.3333, 1.0, 0.4724], ["N", 0.1667, 0.1667, 0.4724], ["N", 0.3333, 0.5, 0.4724], ["N", 0.5, 0.8333, 0.4724], ["N", 0.5, 0.3333, 0.4724], ["N", 0.6667, 0.6667, 0.4724], ["N", 0.8333, 1.0, 0.4724], ["N", 0.6667, 0.1667, 0.4724], ["N", 0.8333, 0.5, 0.4724], ["N", 0.0, 0.8333, 0.4724], ["N", 1.0, 0.3333, 0.4724], ["Ga", 0.1667, 0.6667, 0.4308], ["Ga", 0.3333, 1.0, 0.4308], ["Ga", 0.1667, 0.1667, 0.4308], ["Ga", 0.3333, 0.5, 0.4308], ["Ga", 0.5, 0.8333, 0.4308], ["Ga", 0.5, 0.3333, 0.4308], ["Ga", 0.6667, 0.6667, 0.4308], ["Ga", 0.8333, 1.0, 0.4308], ["Ga", 0.6667, 0.1667, 0.4308], ["Ga", 0.8333, 0.5, 0.4308], ["Ga", 0.0, 0.8333, 0.4308], ["Ga", 1.0, 0.3333, 0.4308], ["N", 0.0, 0.5, 0.4172], ["N", 0.1667, 0.8333, 0.4172], ["N", 0.0, 0.0, 0.4172], ["N", 0.1667, 0.3333, 0.4172], ["N", 0.3333, 0.6667, 0.4172], ["N", 0.3333, 0.1667, 0.4172], ["N", 0.5, 0.5, 0.4172], ["N", 0.6667, 0.8333, 0.4172], ["N", 0.5, 0.0, 0.4172], ["N", 0.6667, 0.3333, 0.4172], ["N", 0.8333, 0.6667, 0.4172], ["N", 0.8333, 0.1667, 0.4172], ["Ga", 0.0, 0.5, 0.3756], ["Ga", 0.1667, 0.8333, 0.3756], ["Ga", 0.0, 0.0, 0.3756], ["Ga", 0.1667, 0.3333, 0.3756], ["Ga", 0.3333, 0.6667, 0.3756], ["Ga", 0.3333, 0.1667, 0.3756], ["Ga", 0.5, 0.5, 0.3756], ["Ga", 0.6667, 0.8333, 0.3756], ["Ga", 0.5, 0.0, 0.3756], ["Ga", 0.6667, 0.3333, 0.3756], ["Ga", 0.8333, 0.6667, 0.3756], ["Ga", 0.8333, 0.1667, 0.3756], ["N", 0.1667, 0.6667, 0.362], ["N", 0.3333, 1.0, 0.362], ["N", 0.1667, 0.1667, 0.362], ["N", 0.3333, 0.5, 0.362], ["N", 0.5, 0.8333, 0.362], ["N", 0.5, 0.3333, 0.362], ["N", 0.6667, 0.6667, 0.362], ["N", 0.8333, 1.0, 0.362], ["N", 0.6667, 0.1667, 0.362], ["N", 0.8333, 0.5, 0.362], ["N", 0.0, 0.8333, 0.362], ["N", 1.0, 0.3333, 0.362], ["H", 0.3333, 1.0, 0.3403], ["H", 0.1667, 0.1667, 0.3403], ["H", 0.3333, 0.5, 0.3403], ["H", 0.5, 0.8333, 0.3403], ["H", 0.6667, 0.6667, 0.3403], ["H", 0.6667, 0.1667, 0.3403], ["H", 0.8333, 0.5, 0.3403], ["H", 0.0, 0.8333, 0.3403], ["H", 1.0, 0.3333, 0.3403], ["Ga", 0.0009, 0.5016, 0.9987], ["Ga", 0.1693, 0.8367, 0.9999], ["Ga", 0.9993, 0.0032, 0.0015], ["Ga", 0.1677, 0.3395, 0.0002], ["Ga", 0.337, 0.6689, 0.0011], ["Ga", 0.3347, 0.1727, 0.9987], ["Ga", 0.4994, 0.5047, 0.0028], ["Ga", 0.6666, 0.8329, 0.0025], ["Ga", 0.4942, 0.9965, 0.9994], ["Ga", 0.6668, 0.3375, 0.0023], ["Ga", 0.8341, 0.6686, 0.9991], ["Ga", 0.8335, 0.1679, 0.9981], ["N", 0.1687, 0.6694, 0.0128], ["N", 0.3326, 0.006, 0.0131], ["N", 0.1677, 0.1713, 0.0127], ["N", 0.3331, 0.5014, 0.0157], ["N", 0.501, 0.8348, 0.0148], ["N", 0.4983, 0.3354, 0.0147], ["N", 0.6701, 0.6677, 0.0146], ["N", 0.8322, 0.0022, 0.0138], ["N", 0.6641, 0.166, 0.0118], ["N", 0.8366, 0.5039, 0.0134], ["N", 0.0005, 0.8349, 0.014], ["N", 0.9976, 0.334, 0.0131], ["Ga", 0.1668, 0.6669, 0.0546], ["Ga", 0.3332, 0.0011, 0.0548], ["Ga", 0.1677, 0.1678, 0.0547], ["Ga", 0.333, 0.5, 0.0561], ["Ga", 0.4997, 0.8333, 0.0557], ["Ga", 0.4991, 0.333, 0.0557], ["Ga", 0.6678, 0.6667, 0.0557], ["Ga", 0.8334, 0.0008, 0.0553], ["Ga", 0.6665, 0.1658, 0.0544], ["Ga", 0.8348, 0.5015, 0.055], ["Ga", 1.0, 0.8331, 0.0551], ["Ga", 0.9996, 0.3335, 0.0546], ["N", 0.0, 0.5, 0.0688], ["N", 0.1667, 0.8333, 0.0688], ["N", 0.0, 0.0, 0.0688], ["N", 0.1667, 0.3333, 0.0688], ["N", 0.3333, 0.6667, 0.0688], ["N", 0.3333, 0.1667, 0.0688], ["N", 0.5, 0.5, 0.0688], ["N", 0.6667, 0.8333, 0.0688], ["N", 0.5, 0.0, 0.0688], ["N", 0.6667, 0.3333, 0.0688], ["N", 0.8333, 0.6667, 0.0688], ["N", 0.8333, 0.1667, 0.0688], ["Ga", 0.0, 0.5, 0.1104], ["Ga", 0.1667, 0.8333, 0.1104], ["Ga", 0.0, 0.0, 0.1104], ["Ga", 0.1667, 0.3333, 0.1104], ["Ga", 0.3333, 0.6667, 0.1104], ["Ga", 0.3333, 0.1667, 0.1104], ["Ga", 0.5, 0.5, 0.1104], ["Ga", 0.6667, 0.8333, 0.1104], ["Ga", 0.5, 0.0, 0.1104], ["Ga", 0.6667, 0.3333, 0.1104], ["Ga", 0.8333, 0.6667, 0.1104], ["Ga", 0.8333, 0.1667, 0.1104], ["N", 0.1667, 0.6667, 0.124], ["N", 0.3333, 1.0, 0.124], ["N", 0.1667, 0.1667, 0.124], ["N", 0.3333, 0.5, 0.124], ["N", 0.5, 0.8333, 0.124], ["N", 0.5, 0.3333, 0.124], ["N", 0.6667, 0.6667, 0.124], ["N", 0.8333, 1.0, 0.124], ["N", 0.6667, 0.1667, 0.124], ["N", 0.8333, 0.5, 0.124], ["N", 0.0, 0.8333, 0.124], ["N", 1.0, 0.3333, 0.124], ["Ga", 0.1667, 0.6667, 0.1656], ["Ga", 0.3333, 1.0, 0.1656], ["Ga", 0.1667, 0.1667, 0.1656], ["Ga", 0.3333, 0.5, 0.1656], ["Ga", 0.5, 0.8333, 0.1656], ["Ga", 0.5, 0.3333, 0.1656], ["Ga", 0.6667, 0.6667, 0.1656], ["Ga", 0.8333, 1.0, 0.1656], ["Ga", 0.6667, 0.1667, 0.1656], ["Ga", 0.8333, 0.5, 0.1656], ["Ga", 0.0, 0.8333, 0.1656], ["Ga", 1.0, 0.3333, 0.1656], ["N", 0.0, 0.5, 0.1792], ["N", 0.1667, 0.8333, 0.1792], ["N", 0.0, 0.0, 0.1792], ["N", 0.1667, 0.3333, 0.1792], ["N", 0.3333, 0.6667, 0.1792], ["N", 0.3333, 0.1667, 0.1792], ["N", 0.5, 0.5, 0.1792], ["N", 0.6667, 0.8333, 0.1792], ["N", 0.5, 0.0, 0.1792], ["N", 0.6667, 0.3333, 0.1792], ["N", 0.8333, 0.6667, 0.1792], ["N", 0.8333, 0.1667, 0.1792], ["Ga", 0.0, 0.5, 0.2208], ["Ga", 0.1667, 0.8333, 0.2208], ["Ga", 0.0, 0.0, 0.2208], ["Ga", 0.1667, 0.3333, 0.2208], ["Ga", 0.3333, 0.6667, 0.2208], ["Ga", 0.3333, 0.1667, 0.2208], ["Ga", 0.5, 0.5, 0.2208], ["Ga", 0.6667, 0.8333, 0.2208], ["Ga", 0.5, 0.0, 0.2208], ["Ga", 0.6667, 0.3333, 0.2208], ["Ga", 0.8333, 0.6667, 0.2208], ["Ga", 0.8333, 0.1667, 0.2208], ["N", 0.1667, 0.6667, 0.2344], ["N", 0.3333, 1.0, 0.2344], ["N", 0.1667, 0.1667, 0.2344], ["N", 0.3333, 0.5, 0.2344], ["N", 0.5, 0.8333, 0.2344], ["N", 0.5, 0.3333, 0.2344], ["N", 0.6667, 0.6667, 0.2344], ["N", 0.8333, 1.0, 0.2344], ["N", 0.6667, 0.1667, 0.2344], ["N", 0.8333, 0.5, 0.2344], ["N", 0.0, 0.8333, 0.2344], ["N", 1.0, 0.3333, 0.2344], ["H", 0.3333, 1.0, 0.2561], ["H", 0.1667, 0.1667, 0.2561], ["H", 0.3333, 0.5, 0.2561], ["H", 0.5, 0.8333, 0.2561], ["H", 0.6667, 0.6667, 0.2561], ["H", 0.6667, 0.1667, 0.2561], ["H", 0.8333, 0.5, 0.2561], ["H", 0.0, 0.8333, 0.2561], ["H", 1.0, 0.3333, 0.2561], ["O", 0.1794, 0.8107, 0.6326], ["Nb", 0.2719, 0.9359, 0.6987], ["O", 0.6967, 0.4377, 0.847], ["O", 0.3899, 0.8329, 0.7959], ["O", 0.8825, 0.9065, 0.7385], ["O", 0.0303, 0.8213, 0.8534], ["O", 0.1057, 0.8701, 0.7207], ["O", 0.3154, 0.6925, 0.6351], ["O", 0.6107, 0.3375, 0.9089], ["O", 0.5341, 0.0418, 0.6336], ["O", 0.9817, 0.824, 0.7731], ["O", 0.647, 0.8051, 0.9635], ["O", 0.8252, 0.3292, 0.7265], ["B", 0.2906, 0.3018, 0.8598], ["O", 0.6409, 0.2858, 0.7983], ["Nb", 0.0487, 0.9843, 0.8677], ["O", 0.7275, 0.6422, 0.7181], ["Nb", 0.6285, 0.2315, 0.7093], ["Nb", 0.1763, 0.1828, 0.7968], ["O", 0.5888, 0.8322, 0.7516], ["O", 0.5084, 0.5197, 0.9629], ["O", 0.7641, 0.5437, 0.7843], ["O", 0.1946, 0.8172, 0.8223], ["O", 0.5414, 0.5051, 0.8074], ["Nb", 0.9171, 0.7385, 0.7088], ["Nb", 0.9699, 0.6478, 0.7743], ["B", 0.2923, 0.4027, 0.65], ["O", 0.657, 0.3807, 0.9645], ["O", 0.1009, 0.409, 0.7269], ["O", 0.9423, 0.6328, 0.8205], ["O", 0.554, 0.5157, 0.7527], ["B", 0.1961, 0.522, 0.9032], ["B", 0.2507, 0.7878, 0.8003], ["O", 0.0577, 0.925, 0.9056], ["O", 0.4303, 0.1116, 0.7026], ["B", 0.9762, 0.9317, 0.7595], ["O", 0.8764, 0.1427, 0.7557], ["O", 0.9463, 0.6345, 0.6814], ["Nb", 0.2952, 0.4466, 0.7181], ["O", 0.274, 0.4079, 0.6779], ["B", 0.7675, 0.0926, 0.9385], ["O", 0.0941, 0.0597, 0.8256], ["Nb", 0.806, 0.3997, 0.8194], ["O", 0.3506, 0.6296, 0.9633], ["B", 0.2677, 0.5012, 0.9507], ["O", 0.0379, 0.0017, 0.6348], ["O", 0.1482, 0.8482, 0.9608], ["Nb", 0.0039, 0.8528, 0.9435], ["B", 0.0686, 0.7268, 0.8387], ["O", 0.7051, 0.8091, 0.9087], ["Nb", 0.952, 0.3368, 0.7511], ["O", 0.4234, 0.9153, 0.9646], ["Nb", 0.7186, 0.6462, 0.816], ["O", 0.1698, 0.7093, 0.7771], ["O", 0.2866, 0.3054, 0.7352], ["Nb", 0.8599, 0.9746, 0.6623], ["O", 0.1839, 0.9965, 0.6722], ["O", 0.5718, 0.2935, 0.7433], ["O", 0.8558, 0.1627, 0.9599], ["O", 0.8496, 0.6963, 0.9595], ["B", 0.2609, 0.7686, 0.6461], ["O", 0.099, 0.6435, 0.858], ["O", 0.3457, 0.86, 0.7307], ["O", 0.0178, 0.5153, 0.9604], ["Nb", 0.6239, 0.5043, 0.8765], ["B", 0.9778, 0.4707, 0.9338], ["O", 0.7441, 0.7989, 0.8009], ["B", 0.5081, 0.9323, 0.9426], ["O", 0.9024, 0.1628, 0.632], ["O", 0.0723, 0.5033, 0.9121], ["O", 0.4929, 0.5784, 0.71], ["O", 0.9413, 0.6088, 0.7371], ["O", 0.6293, 0.0584, 0.9401], ["B", 0.6197, 0.1626, 0.6469], ["O", 0.4096, 0.4505, 0.635], ["O", 0.874, 0.965, 0.8752], ["Nb", 0.5438, 0.6986, 0.9339], ["O", 0.7754, 0.5956, 0.6334], ["B", 0.1735, 0.0437, 0.6462], ["O", 0.9545, 0.4713, 0.6352], ["O", 0.8563, 0.2956, 0.8366], ["O", 0.292, 0.1355, 0.6331], ["O", 0.7491, 0.9614, 0.6942], ["Nb", 0.8198, 0.4892, 0.656], ["B", 0.0252, 0.2293, 0.6474], ["O", 0.3683, 0.2184, 0.959], ["O", 0.6694, 0.2968, 0.6343], ["O", 0.6655, 0.1625, 0.6737], ["O", 0.1875, 0.3761, 0.962], ["O", 0.0754, 0.065, 0.767], ["B", 0.7593, 0.4295, 0.9109], ["O", 0.6412, 0.0746, 0.7281], ["B", 0.175, 0.4002, 0.8198], ["O", 0.2278, 0.5376, 0.875], ["Nb", 0.5195, 0.3715, 0.9425], ["O", 0.7301, 0.8718, 0.6347], ["O", 0.9996, 0.9949, 0.9621], ["O", 0.8391, 0.3917, 0.9254], ["Nb", 0.553, 0.3745, 0.7769], ["O", 0.5466, 0.5336, 0.9134], ["O", 0.8993, 0.848, 0.6795], ["O", 0.2031, 0.1785, 0.8732], ["Nb", 0.7405, 0.9835, 0.7338], ["O", 0.0132, 0.1686, 0.6728], ["O", 0.3251, 0.5914, 0.7495], ["Nb", 0.3954, 0.7741, 0.7573], ["O", 0.1267, 0.332, 0.7938], ["O", 0.3629, 0.2384, 0.7905], ["B", 0.7919, 0.9431, 0.8998], ["O", 0.2936, 0.5173, 0.921], ["O", 0.2365, 0.3356, 0.8351], ["B", 0.5911, 0.5787, 0.727], ["O", 0.288, 0.8093, 0.6748], ["O", 0.8165, 0.0586, 0.9143], ["O", 0.9365, 0.4426, 0.7824], ["O", 0.683, 0.6673, 0.8568], ["O", 0.1541, 0.3289, 0.6347], ["O", 0.1629, 0.5116, 0.827], ["O", 0.6907, 0.3981, 0.687], ["B", 0.1604, 0.5668, 0.8538], ["O", 0.7991, 0.5538, 0.8979], ["O", 0.4265, 0.3828, 0.8662], ["O", 0.479, 0.8231, 0.9236]]}, "structure_after_r2scan": {"lattice_angstrom": [[9.567, 5.524, 0.0], [-9.567, 5.524, 0.0], [0.0, 0.0, 47.043]], "sites_fractional": [["Ga", 0.9962, 0.4986, 0.5964], ["Ga", 0.166, 0.8283, 0.5947], ["Ga", 0.0034, 0.9996, 0.5948], ["Ga", 0.1668, 0.3355, 0.5944], ["Ga", 0.3289, 0.6695, 0.5971], ["Ga", 0.3293, 0.1628, 0.5955], ["Ga", 0.4871, 0.4932, 0.5994], ["Ga", 0.6701, 0.8365, 0.5973], ["Ga", 0.5024, 0.0039, 0.596], ["Ga", 0.6652, 0.3275, 0.5947], ["Ga", 0.8255, 0.66, 0.5959], ["Ga", 0.8418, 0.1669, 0.5949], ["N", 0.1614, 0.6606, 0.5814], ["N", 0.3332, 0.9984, 0.582], ["N", 0.1658, 0.1692, 0.5815], ["N", 0.331, 0.5038, 0.5829], ["N", 0.5017, 0.8347, 0.5841], ["N", 0.4978, 0.3323, 0.584], ["N", 0.6575, 0.6617, 0.5847], ["N", 0.8365, 0.9983, 0.5818], ["N", 0.6738, 0.1658, 0.5817], ["N", 0.8296, 0.4968, 0.582], ["N", 0.9956, 0.8276, 0.5831], ["N", 0.002, 0.3366, 0.5821], ["Ga", 0.166, 0.6652, 0.5408], ["Ga", 0.3337, 0.9999, 0.541], ["Ga", 0.1666, 0.1671, 0.5406], ["Ga", 0.3335, 0.5013, 0.5415], ["Ga", 0.5003, 0.8335, 0.542], ["Ga", 0.4996, 0.3339, 0.5418], ["Ga", 0.6646, 0.6657, 0.5422], ["Ga", 0.8335, 0.9996, 0.5408], ["Ga", 0.6677, 0.1663, 0.5408], ["Ga", 0.8335, 0.4998, 0.541], ["Ga", 0.9993, 0.8321, 0.5413], ["Ga", 0.0003, 0.3344, 0.5409], ["N", 0.0, 0.5, 0.5276], ["N", 0.1667, 0.8333, 0.5276], ["N", 0.0, 0.0, 0.5276], ["N", 0.1667, 0.3333, 0.5276], ["N", 0.3333, 0.6667, 0.5276], ["N", 0.3333, 0.1667, 0.5276], ["N", 0.5, 0.5, 0.5276], ["N", 0.6667, 0.8333, 0.5276], ["N", 0.5, 0.0, 0.5276], ["N", 0.6667, 0.3333, 0.5276], ["N", 0.8333, 0.6667, 0.5276], ["N", 0.8333, 0.1667, 0.5276], ["Ga", 0.0, 0.5, 0.486], ["Ga", 0.1667, 0.8333, 0.486], ["Ga", 0.0, 0.0, 0.486], ["Ga", 0.1667, 0.3333, 0.486], ["Ga", 0.3333, 0.6667, 0.486], ["Ga", 0.3333, 0.1667, 0.486], ["Ga", 0.5, 0.5, 0.486], ["Ga", 0.6667, 0.8333, 0.486], ["Ga", 0.5, 0.0, 0.486], ["Ga", 0.6667, 0.3333, 0.486], ["Ga", 0.8333, 0.6667, 0.486], ["Ga", 0.8333, 0.1667, 0.486], ["N", 0.1667, 0.6667, 0.4724], ["N", 0.3333, 1.0, 0.4724], ["N", 0.1667, 0.1667, 0.4724], ["N", 0.3333, 0.5, 0.4724], ["N", 0.5, 0.8333, 0.4724], ["N", 0.5, 0.3333, 0.4724], ["N", 0.6667, 0.6667, 0.4724], ["N", 0.8333, 1.0, 0.4724], ["N", 0.6667, 0.1667, 0.4724], ["N", 0.8333, 0.5, 0.4724], ["N", 0.0, 0.8333, 0.4724], ["N", 1.0, 0.3333, 0.4724], ["Ga", 0.1667, 0.6667, 0.4308], ["Ga", 0.3333, 1.0, 0.4308], ["Ga", 0.1667, 0.1667, 0.4308], ["Ga", 0.3333, 0.5, 0.4308], ["Ga", 0.5, 0.8333, 0.4308], ["Ga", 0.5, 0.3333, 0.4308], ["Ga", 0.6667, 0.6667, 0.4308], ["Ga", 0.8333, 1.0, 0.4308], ["Ga", 0.6667, 0.1667, 0.4308], ["Ga", 0.8333, 0.5, 0.4308], ["Ga", 0.0, 0.8333, 0.4308], ["Ga", 1.0, 0.3333, 0.4308], ["N", 0.0, 0.5, 0.4172], ["N", 0.1667, 0.8333, 0.4172], ["N", 0.0, 0.0, 0.4172], ["N", 0.1667, 0.3333, 0.4172], ["N", 0.3333, 0.6667, 0.4172], ["N", 0.3333, 0.1667, 0.4172], ["N", 0.5, 0.5, 0.4172], ["N", 0.6667, 0.8333, 0.4172], ["N", 0.5, 0.0, 0.4172], ["N", 0.6667, 0.3333, 0.4172], ["N", 0.8333, 0.6667, 0.4172], ["N", 0.8333, 0.1667, 0.4172], ["Ga", 0.0, 0.5, 0.3756], ["Ga", 0.1667, 0.8333, 0.3756], ["Ga", 0.0, 0.0, 0.3756], ["Ga", 0.1667, 0.3333, 0.3756], ["Ga", 0.3333, 0.6667, 0.3756], ["Ga", 0.3333, 0.1667, 0.3756], ["Ga", 0.5, 0.5, 0.3756], ["Ga", 0.6667, 0.8333, 0.3756], ["Ga", 0.5, 0.0, 0.3756], ["Ga", 0.6667, 0.3333, 0.3756], ["Ga", 0.8333, 0.6667, 0.3756], ["Ga", 0.8333, 0.1667, 0.3756], ["N", 0.1667, 0.6667, 0.362], ["N", 0.3333, 1.0, 0.362], ["N", 0.1667, 0.1667, 0.362], ["N", 0.3333, 0.5, 0.362], ["N", 0.5, 0.8333, 0.362], ["N", 0.5, 0.3333, 0.362], ["N", 0.6667, 0.6667, 0.362], ["N", 0.8333, 1.0, 0.362], ["N", 0.6667, 0.1667, 0.362], ["N", 0.8333, 0.5, 0.362], ["N", 0.0, 0.8333, 0.362], ["N", 1.0, 0.3333, 0.362], ["H", 0.3333, 1.0, 0.3403], ["H", 0.1667, 0.1667, 0.3403], ["H", 0.3333, 0.5, 0.3403], ["H", 0.5, 0.8333, 0.3403], ["H", 0.6667, 0.6667, 0.3403], ["H", 0.6667, 0.1667, 0.3403], ["H", 0.8333, 0.5, 0.3403], ["H", 0.0, 0.8333, 0.3403], ["H", 1.0, 0.3333, 0.3403], ["Ga", 0.0021, 0.5001, 0.9982], ["Ga", 0.1704, 0.8351, 0.0007], ["Ga", 0.0016, 0.0025, 0.0014], ["Ga", 0.1686, 0.3379, 0.0014], ["Ga", 0.3378, 0.6675, 0.0022], ["Ga", 0.3365, 0.1723, 0.9987], ["Ga", 0.501, 0.5039, 0.0027], ["Ga", 0.6677, 0.8321, 0.002], ["Ga", 0.4972, 0.997, 0.9989], ["Ga", 0.6688, 0.3377, 0.0021], ["Ga", 0.8354, 0.6679, 0.9996], ["Ga", 0.8358, 0.1669, 0.9979], ["N", 0.1686, 0.6671, 0.0131], ["N", 0.3351, 0.0051, 0.0129], ["N", 0.1697, 0.17, 0.0131], ["N", 0.3355, 0.5006, 0.0162], ["N", 0.5027, 0.8353, 0.0147], ["N", 0.5004, 0.3352, 0.0147], ["N", 0.6712, 0.6675, 0.0146], ["N", 0.8339, 0.0011, 0.0136], ["N", 0.6668, 0.1664, 0.0117], ["N", 0.8386, 0.5035, 0.0134], ["N", 0.0021, 0.8344, 0.0142], ["N", 0.9982, 0.3332, 0.0133], ["Ga", 0.1663, 0.6663, 0.0548], ["Ga", 0.3337, 0.0012, 0.0547], ["Ga", 0.1678, 0.1675, 0.0549], ["Ga", 0.3335, 0.4998, 0.0564], ["Ga", 0.5003, 0.8337, 0.0556], ["Ga", 0.4993, 0.3331, 0.0556], ["Ga", 0.6678, 0.6668, 0.0557], ["Ga", 0.8335, 0.0006, 0.0551], ["Ga", 0.6668, 0.1659, 0.0543], ["Ga", 0.835, 0.5014, 0.0549], ["Ga", 1.0, 0.8331, 0.0552], ["Ga", 0.9993, 0.3334, 0.0547], ["N", 0.0, 0.5, 0.0688], ["N", 0.1667, 0.8333, 0.0688], ["N", 0.0, 0.0, 0.0688], ["N", 0.1667, 0.3333, 0.0688], ["N", 0.3333, 0.6667, 0.0688], ["N", 0.3333, 0.1667, 0.0688], ["N", 0.5, 0.5, 0.0688], ["N", 0.6667, 0.8333, 0.0688], ["N", 0.5, 0.0, 0.0688], ["N", 0.6667, 0.3333, 0.0688], ["N", 0.8333, 0.6667, 0.0688], ["N", 0.8333, 0.1667, 0.0688], ["Ga", 0.0, 0.5, 0.1104], ["Ga", 0.1667, 0.8333, 0.1104], ["Ga", 0.0, 0.0, 0.1104], ["Ga", 0.1667, 0.3333, 0.1104], ["Ga", 0.3333, 0.6667, 0.1104], ["Ga", 0.3333, 0.1667, 0.1104], ["Ga", 0.5, 0.5, 0.1104], ["Ga", 0.6667, 0.8333, 0.1104], ["Ga", 0.5, 0.0, 0.1104], ["Ga", 0.6667, 0.3333, 0.1104], ["Ga", 0.8333, 0.6667, 0.1104], ["Ga", 0.8333, 0.1667, 0.1104], ["N", 0.1667, 0.6667, 0.124], ["N", 0.3333, 1.0, 0.124], ["N", 0.1667, 0.1667, 0.124], ["N", 0.3333, 0.5, 0.124], ["N", 0.5, 0.8333, 0.124], ["N", 0.5, 0.3333, 0.124], ["N", 0.6667, 0.6667, 0.124], ["N", 0.8333, 1.0, 0.124], ["N", 0.6667, 0.1667, 0.124], ["N", 0.8333, 0.5, 0.124], ["N", 0.0, 0.8333, 0.124], ["N", 1.0, 0.3333, 0.124], ["Ga", 0.1667, 0.6667, 0.1656], ["Ga", 0.3333, 1.0, 0.1656], ["Ga", 0.1667, 0.1667, 0.1656], ["Ga", 0.3333, 0.5, 0.1656], ["Ga", 0.5, 0.8333, 0.1656], ["Ga", 0.5, 0.3333, 0.1656], ["Ga", 0.6667, 0.6667, 0.1656], ["Ga", 0.8333, 1.0, 0.1656], ["Ga", 0.6667, 0.1667, 0.1656], ["Ga", 0.8333, 0.5, 0.1656], ["Ga", 0.0, 0.8333, 0.1656], ["Ga", 1.0, 0.3333, 0.1656], ["N", 0.0, 0.5, 0.1792], ["N", 0.1667, 0.8333, 0.1792], ["N", 0.0, 0.0, 0.1792], ["N", 0.1667, 0.3333, 0.1792], ["N", 0.3333, 0.6667, 0.1792], ["N", 0.3333, 0.1667, 0.1792], ["N", 0.5, 0.5, 0.1792], ["N", 0.6667, 0.8333, 0.1792], ["N", 0.5, 0.0, 0.1792], ["N", 0.6667, 0.3333, 0.1792], ["N", 0.8333, 0.6667, 0.1792], ["N", 0.8333, 0.1667, 0.1792], ["Ga", 0.0, 0.5, 0.2208], ["Ga", 0.1667, 0.8333, 0.2208], ["Ga", 0.0, 0.0, 0.2208], ["Ga", 0.1667, 0.3333, 0.2208], ["Ga", 0.3333, 0.6667, 0.2208], ["Ga", 0.3333, 0.1667, 0.2208], ["Ga", 0.5, 0.5, 0.2208], ["Ga", 0.6667, 0.8333, 0.2208], ["Ga", 0.5, 0.0, 0.2208], ["Ga", 0.6667, 0.3333, 0.2208], ["Ga", 0.8333, 0.6667, 0.2208], ["Ga", 0.8333, 0.1667, 0.2208], ["N", 0.1667, 0.6667, 0.2344], ["N", 0.3333, 1.0, 0.2344], ["N", 0.1667, 0.1667, 0.2344], ["N", 0.3333, 0.5, 0.2344], ["N", 0.5, 0.8333, 0.2344], ["N", 0.5, 0.3333, 0.2344], ["N", 0.6667, 0.6667, 0.2344], ["N", 0.8333, 1.0, 0.2344], ["N", 0.6667, 0.1667, 0.2344], ["N", 0.8333, 0.5, 0.2344], ["N", 0.0, 0.8333, 0.2344], ["N", 1.0, 0.3333, 0.2344], ["H", 0.3333, 1.0, 0.2561], ["H", 0.1667, 0.1667, 0.2561], ["H", 0.3333, 0.5, 0.2561], ["H", 0.5, 0.8333, 0.2561], ["H", 0.6667, 0.6667, 0.2561], ["H", 0.6667, 0.1667, 0.2561], ["H", 0.8333, 0.5, 0.2561], ["H", 0.0, 0.8333, 0.2561], ["H", 1.0, 0.3333, 0.2561], ["O", 0.1751, 0.8085, 0.6325], ["Nb", 0.2685, 0.9352, 0.6974], ["O", 0.6908, 0.4197, 0.848], ["O", 0.4026, 0.8348, 0.7945], ["O", 0.8726, 0.9029, 0.7397], ["O", 0.0363, 0.7939, 0.8539], ["O", 0.1054, 0.8763, 0.7208], ["O", 0.3107, 0.6893, 0.6352], ["O", 0.6128, 0.3322, 0.909], ["O", 0.532, 0.046, 0.6335], ["O", 0.9959, 0.8494, 0.7753], ["O", 0.6511, 0.8034, 0.9631], ["O", 0.8241, 0.3292, 0.7251], ["B", 0.2907, 0.2717, 0.8606], ["O", 0.638, 0.3237, 0.7936], ["Nb", 0.0491, 0.9552, 0.8675], ["O", 0.7253, 0.6484, 0.7152], ["Nb", 0.6254, 0.2269, 0.7075], ["Nb", 0.1599, 0.1619, 0.799], ["O", 0.5729, 0.8217, 0.7462], ["O", 0.5102, 0.5165, 0.9629], ["O", 0.7958, 0.6108, 0.7978], ["O", 0.2217, 0.808, 0.8268], ["O", 0.4714, 0.457, 0.8022], ["Nb", 0.9186, 0.7386, 0.7096], ["Nb", 0.9749, 0.6697, 0.7793], ["B", 0.2972, 0.4008, 0.652], ["O", 0.6602, 0.3789, 0.9642], ["O", 0.0933, 0.3699, 0.7299], ["O", 0.9872, 0.6048, 0.8219], ["O", 0.601, 0.5261, 0.7562], ["B", 0.2063, 0.4983, 0.9054], ["B", 0.2663, 0.7916, 0.8017], ["O", 0.0535, 0.9009, 0.906], ["O", 0.4317, 0.1076, 0.6963], ["B", 0.9742, 0.9423, 0.7597], ["O", 0.8496, 0.136, 0.7583], ["O", 0.9487, 0.6308, 0.6833], ["Nb", 0.2944, 0.4359, 0.7214], ["O", 0.2818, 0.3969, 0.6806], ["B", 0.7832, 0.0851, 0.9373], ["O", 0.067, 0.0295, 0.8257], ["Nb", 0.8094, 0.4116, 0.8191], ["O", 0.3528, 0.6308, 0.9648], ["B", 0.2764, 0.5004, 0.9531], ["O", 0.0367, 0.003, 0.6342], ["O", 0.1542, 0.8383, 0.9615], ["Nb", 0.0103, 0.846, 0.9446], ["B", 0.0939, 0.7089, 0.8415], ["O", 0.7052, 0.7968, 0.9079], ["Nb", 0.9394, 0.3295, 0.7519], ["O", 0.4457, 0.9335, 0.9627], ["Nb", 0.6367, 0.6236, 0.8102], ["O", 0.177, 0.7286, 0.7783], ["O", 0.323, 0.3268, 0.7447], ["Nb", 0.8627, 0.9751, 0.6622], ["O", 0.1778, 0.995, 0.6717], ["O", 0.5419, 0.2706, 0.7394], ["O", 0.8611, 0.157, 0.9599], ["O", 0.8526, 0.6922, 0.9601], ["B", 0.2538, 0.7635, 0.6462], ["O", 0.1279, 0.6366, 0.8627], ["O", 0.3459, 0.876, 0.7308], ["O", 0.0158, 0.5062, 0.9597], ["Nb", 0.6194, 0.4945, 0.8757], ["B", 0.9801, 0.4523, 0.9335], ["O", 0.6395, 0.7705, 0.7975], ["B", 0.5232, 0.9366, 0.9404], ["O", 0.9062, 0.1673, 0.6323], ["O", 0.0754, 0.4593, 0.9136], ["O", 0.4886, 0.5682, 0.717], ["O", 0.9262, 0.6237, 0.7421], ["O", 0.647, 0.0552, 0.9345], ["B", 0.6231, 0.1668, 0.6463], ["O", 0.4131, 0.4543, 0.6363], ["O", 0.8768, 0.9441, 0.8746], ["Nb", 0.5464, 0.6938, 0.9337], ["O", 0.7824, 0.6019, 0.634], ["B", 0.1714, 0.0452, 0.6458], ["O", 0.9564, 0.473, 0.6354], ["O", 0.8463, 0.2889, 0.8316], ["O", 0.2907, 0.1383, 0.6331], ["O", 0.7538, 0.9692, 0.694], ["Nb", 0.8228, 0.4921, 0.6563], ["B", 0.0276, 0.2313, 0.6482], ["O", 0.3707, 0.2162, 0.9593], ["O", 0.672, 0.301, 0.6339], ["O", 0.6763, 0.1675, 0.6724], ["O", 0.192, 0.3748, 0.9636], ["O", 0.0616, 0.0807, 0.7656], ["B", 0.7606, 0.424, 0.9098], ["O", 0.6341, 0.0728, 0.7267], ["B", 0.1841, 0.3877, 0.8223], ["O", 0.2445, 0.5175, 0.8776], ["Nb", 0.5215, 0.3676, 0.9423], ["O", 0.7297, 0.8725, 0.6349], ["O", 0.0109, 0.9925, 0.9624], ["O", 0.8441, 0.3875, 0.9234], ["Nb", 0.5023, 0.3364, 0.773], ["O", 0.5508, 0.5278, 0.913], ["O", 0.9022, 0.8511, 0.6797], ["O", 0.2124, 0.1421, 0.8722], ["Nb", 0.7323, 0.9794, 0.7331], ["O", 0.0148, 0.1687, 0.6733], ["O", 0.3021, 0.5923, 0.7456], ["Nb", 0.3863, 0.7759, 0.7555], ["O", 0.131, 0.3244, 0.7965], ["O", 0.3331, 0.1811, 0.7915], ["B", 0.8021, 0.9291, 0.8997], ["O", 0.3104, 0.5138, 0.9238], ["O", 0.2271, 0.3065, 0.838], ["B", 0.6038, 0.5805, 0.7301], ["O", 0.2767, 0.8001, 0.6751], ["O", 0.8417, 0.0454, 0.9156], ["O", 0.9232, 0.4474, 0.7795], ["O", 0.644, 0.6393, 0.8519], ["O", 0.1587, 0.3327, 0.6363], ["O", 0.1852, 0.5057, 0.8298], ["O", 0.6903, 0.3992, 0.6864], ["B", 0.183, 0.5556, 0.8569], ["O", 0.7971, 0.5471, 0.8964], ["O", 0.4244, 0.3601, 0.8676], ["O", 0.4821, 0.8172, 0.9234]]}, "definitions": "The barrier for holes is the channel's valence edge less the insulator's, and that for electrons is the insulator's conduction edge less the channel's. By our own rule, the glass's valence edge passes over one filled level for every 20 anions, which in oxides usually puts it 0.2 to 0.7 eV under the highest, and with nitrogen can put it further. Its conduction edge passes over up to as many empty levels that are spread over fewer than ten atoms.", "run_times": ["r²SCAN and HSE06 on the channel's crystal (4 atoms): 11 s on 16 vCPUs (Intel Xeon).", "melt, quench and vibrations of the glass with PET-MAD, 6 runs (108 atoms): 1,906 to 2,306 s each on 4 vCPUs (AMD EPYC).", "r²SCAN relaxation of the glass in the DFT code, 6 runs (108 atoms): 277 to 721 s each on 16 vCPUs (AMD EPYC, Intel Xeon).", "levels of the glass in the DFT code, once with HSE06 and twice with dielectric-dependent PBE0, 6 runs (108 atoms): 418 to 646 s each on 16 vCPUs (AMD EPYC, Intel Xeon).", "melt and quench of the insulator on the channel with PET-MAD, 10 runs (291 atoms): 758 to 3,425 s each on 16 vCPUs (AMD EPYC, Intel Xeon).", "r²SCAN relaxation of the stack in the DFT code, 10 runs (381 atoms): 578 to 895 s each on 16 vCPUs (Intel Xeon)."]}